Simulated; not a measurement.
{"material": "amorphous SiO₂/largely crystalline HfO₂ with an oxide layer of 50% Bi and 50% La", "family": "dipole layers between amorphous silica and largely crystalline hafnia", "design": {"dopant": "La", "codopant": "Bi", "share": 50}, "added_cations_1e14_per_cm2": {"Bi": 3.63, "La": 3.63}, "method": "Learned potentials made this structure. NEP89 quenched the two films, and PET-MAD relaxed them, and then, with every mass set to 25 u, melted the middle of the stack at 5000 K, held it at 3200 K for 4.5 ps, cooled it to 1400 K in 9 ps and then to 100 K, and relaxed it. r²SCAN at 500 eV (PAW, Γ point, dipole correction) then relaxed it for up to 12 steps, towards 0.12 eV/Å. Atoms tagged 0 stayed where the potentials put them, and those tagged 2 moved as one body. The undoped stacks' and crystalline oxides' values were calculated beforehand in the DFT code, with the same PAW files. A threshold shift is the vacuum step of a blank, which is the same stack with a layer of HfO₂, less this stack's.", "check_against_measurements": "This method missed its check: for six elements, differences between mean shifts were 0.32 V off, where 0.25 was allowed and predicting no change gives 0.44. That supports a large change's direction, and not its size. The other quantities are unchecked. No measured shift was compared for Bi.", "limits": "There is no silicon channel, gate metal or fixed charge, and the layer was put at the interface by hand. The potentials have no explicit long-range electrostatics. PET-MAD's energies favour large dipoles more than r²SCAN's do, so it probably exaggerates differences between layers. The slab's free faces can set its gap. The melt's height is fixed by an assumed volume for each oxide, which the added thickness mostly repeats.", "note": "This is one small glass. Its step scatters from glass to glass by 0.6 to 1.2 V, depending on the layer, so only the mean of many is a prediction. A state's shares are as the DFT code divides it among the atoms, and another division would give other shares.", "zero_of_the_shifts": "The blank only adds HfO₂ to HfO₂, which should shift nothing, yet its vacuum step lies 0.26 ± 0.05 V from that of the stack with no layer, for an unknown cause. So the zero of these shifts is unsure by about that much, and those from the blank were mostly more negative than the measured ones.", "threshold_shift_of_all_cells_V": {"mean": -0.727, "standard_error": 0.077, "cells": 128, "mean_from_the_stack_with_no_layer": -0.463}, "r2SCAN": {"vacuum_step_hafnia_less_silica_eV": -1.096, "slab_gap_eV": 3.676, "highest_filled_state_shares": {"O": 0.83, "Si": 0.01, "Hf": 0.01, "Bi": 0.09, "La": 0.06}, "lowest_empty_state_shares": {"O": 0.42, "Si": 0.01, "Hf": 0.1, "Bi": 0.35, "La": 0.13}, "threshold_shift_V": -0.322, "largest_force_left_eV_per_angstrom": 0.081, "dopants": {"Bi": {"effective_coordination_number": 3.71, "oxygen_bond_angstrom": 2.181, "share_of_its_oxygens_on_Si": 0.38, "share_of_its_oxygens_on_Hf": 0.46}, "La": {"effective_coordination_number": 6.25, "oxygen_bond_angstrom": 2.456, "share_of_its_oxygens_on_Si": 0.43, "share_of_its_oxygens_on_Hf": 0.61}}, "Si_O_Si_bridges": 42, "oxygens_on_one_Si": 12, "O_O_bonds": 0}, "structure_from_the_learned_potentials": {"cell_angstrom": [10.5, 10.5, 30.0], "elements": "O O O O O O Si O O O O O Si Si O O Si O O Si O O Si Si O O O Si O Si Si O O O O O Si O O O Si O O Si Si Si O Si Si Si Si Si O O Si Si O O O O O Si O O Si O O O O O O O Hf O Hf Hf O Hf Hf Hf O Hf O O O O O O O Hf Hf O Hf Hf O O O O Hf O O O Hf O O O O Hf O O O O O Hf O O O Hf Hf Hf O Hf O O O Hf Hf O O O O O O O O O O Hf Hf O O O Hf O Bi Bi O O O La La O La O O O O La O O Bi O Bi O", "tags": "11011101000011110100001111110101011001101010001011111001111110011000000121112121222212212121211121221121211211122111211112222122112212222121112211111111111111111111", "positions_angstrom": [[10.228, 7.864, 14.546], [6.988, 3.48, 15.527], [5.738, 10.232, 6.502], [3.814, 3.808, 15.716], [9.445, 3.148, 13.651], [6.201, 2.95, 11.057], [6.43, 6.566, 7.731], [8.005, 5.298, 13.957], [1.25, 0.537, 7.615], [0.655, 1.933, 5.495], [3.642, 8.702, 6.94], [6.142, 5.999, 9.252], [6.658, 4.924, 14.77], [5.106, 6.727, 10.305], [10.05, 1.38, 9.273], [2.982, 5.243, 13.634], [0.728, 7.141, 8.132], [2.196, 1.763, 9.717], [9.621, 7.134, 5.585], [8.644, 1.46, 8.47], [10.139, 5.967, 7.889], [3.02, 0.403, 5.822], [4.222, 4.789, 12.686], [9.029, 0.018, 11.58], [5.814, 1.431, 13.119], [10.23, 9.853, 10.692], [8.588, 7.63, 12.386], [9.076, 4.571, 12.968], [0.461, 9.756, 5.39], [2.562, 4.688, 15.129], [0.999, 1.764, 8.652], [4.362, 5.711, 11.34], [2.16, 6.698, 7.479], [0.946, 7.584, 9.676], [8.467, 4.206, 11.473], [4.944, 6.432, 7.016], [1.363, 0.512, 5.999], [7.852, 2.668, 9.209], [7.652, 9.719, 11.251], [7.773, 0.113, 8.244], [3.256, 0.506, 9.832], [8.379, 9.39, 6.073], [6.33, 5.968, 15.923], [7.14, 9.61, 7.13], [4.124, 10.233, 6.88], [3.674, 7.267, 7.651], [2.137, 5.824, 16.175], [10.28, 2.947, 6.48], [10.088, 7.35, 13.017], [7.183, 8.452, 12.163], [0.986, 8.82, 10.728], [7.789, 2.889, 10.803], [2.885, 1.15, 14.508], [0.056, 8.493, 7.536], [9.87, 8.713, 6.083], [5.083, 2.124, 11.862], [0.818, 8.077, 12.174], [10.245, 5.709, 12.847], [5.565, 4.805, 13.582], [6.629, 8.991, 13.598], [8.535, 1.582, 11.426], [9.252, 5.818, 6.533], [8.962, 2.128, 7.018], [5.99, 7.722, 11.27], [6.972, 2.932, 17.114], [9.746, 4.379, 5.889], [3.961, 7.389, 9.246], [6.796, 8.162, 7.794], [7.65, 5.815, 6.938], [4.055, 0.388, 8.373], [0.745, 3.134, 7.795], [2.37, 9.72, 10.418], [5.155, 6.639, 23.08], [5.134, 9.398, 20.784], [5.154, 0.305, 19.421], [8.708, 5.513, 19.328], [5.154, 2.755, 24.553], [6.807, 8.093, 20.318], [3.405, 4.051, 24.183], [8.404, 0.245, 18.516], [1.655, 2.756, 24.556], [6.906, 9.302, 24.181], [10.405, 0.272, 22.795], [6.905, 2.801, 22.599], [9.47, 0.032, 13.126], [5.158, 8.007, 24.551], [5.155, 10.448, 24.605], [1.536, 9.35, 20.397], [3.403, 2.8, 22.598], [10.364, 2.774, 20.489], [3.405, 9.302, 24.181], [8.542, 4.176, 20.751], [6.903, 4.051, 24.183], [1.772, 0.36, 18.97], [4.892, 7.583, 17.508], [5.436, 2.511, 17.366], [3.405, 0.273, 22.792], [3.945, 3.236, 12.244], [8.653, 6.638, 23.081], [10.408, 8.052, 22.595], [6.636, 9.5, 18.696], [8.715, 1.649, 20.982], [10.405, 9.299, 24.182], [1.565, 1.562, 20.772], [3.406, 5.524, 22.794], [10.388, 4.212, 18.941], [5.174, 1.636, 21.017], [1.655, 6.637, 23.079], [10.353, 1.207, 15.274], [7.191, 6.736, 18.833], [5.257, 4.058, 20.261], [8.656, 8.006, 24.552], [8.655, 10.448, 24.61], [6.91, 2.932, 20.538], [3.52, 1.523, 19.117], [4.176, 8.461, 15.037], [10.406, 2.799, 22.601], [3.816, 1.875, 16.183], [10.421, 8.161, 20.523], [3.444, 3.055, 20.438], [8.922, 9.32, 19.886], [5.156, 1.388, 23.081], [3.406, 8.051, 22.596], [1.655, 5.197, 24.606], [5.155, 5.197, 24.608], [1.566, 5.427, 19.429], [1.655, 1.388, 23.083], [8.656, 2.757, 24.556], [7.411, 4.04, 18.267], [1.624, 4.093, 20.902], [8.651, 5.197, 24.609], [6.904, 5.524, 22.794], [1.625, 6.843, 21.004], [6.909, 8.052, 22.596], [1.655, 8.006, 24.55], [6.908, 0.276, 22.793], [1.656, 10.447, 24.609], [3.406, 8.164, 20.402], [10.404, 4.051, 24.185], [5.211, 0.412, 15.616], [5.146, 6.931, 20.788], [8.626, 6.909, 20.952], [8.657, 1.389, 23.084], [10.403, 5.524, 22.795], [9.906, 8.122, 16.65], [4.414, 10.106, 13.734], [1.362, 3.56, 14.959], [6.912, 1.438, 19.18], [3.485, 9.593, 18.774], [7.96, 1.172, 14.466], [2.814, 8.022, 16.744], [2.035, 1.531, 17.152], [5.046, 5.453, 18.212], [8.508, 9.697, 16.723], [2.946, 6.857, 18.92], [8.119, 1.779, 16.943], [0.87, 9.35, 17.608], [6.301, 8.37, 16.096], [3.026, 4.207, 18.783], [10.37, 6.764, 19.0], [0.924, 1.862, 13.598], [4.332, 0.956, 10.962], [0.222, 2.63, 16.767], [10.29, 1.309, 18.793]]}, "structure_after_r2SCAN": {"cell_angstrom": [10.5, 10.5, 30.0], "elements": "O O O O O O Si O O O O O Si Si O O Si O O Si O O Si Si O O O Si O Si Si O O O O O Si O O O Si O O Si Si Si O Si Si Si Si Si O O Si Si O O O O O Si O O Si O O O O O O O Hf O Hf Hf O Hf Hf Hf O Hf O O O O O O O Hf Hf O Hf Hf O O O O Hf O O O Hf O O O O Hf O O O O O Hf O O O Hf Hf Hf O Hf O O O Hf Hf O O O O O O O O O O Hf Hf O O O Hf O Bi Bi O O O La La O La O O O O La O O Bi O Bi O", "tags": "11011101000011110100001111110101011001101010001011111001111110011000000121112121222212212121211121221121211211122111211112222122112212222121112211111111111111111111", "positions_angstrom": [[10.235, 7.675, 14.456], [6.842, 3.169, 15.215], [5.738, 10.232, 6.502], [3.451, 3.507, 15.566], [9.373, 2.951, 13.372], [6.098, 2.781, 11.057], [6.43, 6.566, 7.731], [7.904, 5.074, 13.792], [1.25, 0.537, 7.615], [0.655, 1.933, 5.495], [3.642, 8.702, 6.94], [6.142, 5.999, 9.252], [6.533, 4.65, 14.539], [5.024, 6.612, 10.292], [10.049, 1.417, 9.286], [2.764, 4.998, 13.477], [0.728, 7.141, 8.132], [2.198, 1.746, 9.707], [9.621, 7.134, 5.585], [8.644, 1.46, 8.47], [10.139, 5.967, 7.889], [3.02, 0.403, 5.822], [4.032, 4.599, 12.536], [8.837, -0.186, 11.359], [5.603, 1.252, 13.137], [10.043, 9.68, 10.453], [8.489, 7.482, 12.339], [9.008, 4.406, 12.792], [0.461, 9.756, 5.39], [2.22, 4.324, 14.887], [0.999, 1.764, 8.652], [4.194, 5.534, 11.197], [2.16, 6.698, 7.479], [0.947, 7.485, 9.677], [8.376, 4.09, 11.304], [4.944, 6.432, 7.016], [1.363, 0.512, 5.999], [7.749, 2.644, 9.116], [7.459, 9.491, 11.126], [7.773, 0.113, 8.244], [3.196, 0.439, 9.798], [8.379, 9.39, 6.073], [6.182, 5.638, 15.73], [7.14, 9.61, 7.13], [4.124, 10.233, 6.88], [3.674, 7.267, 7.651], [1.635, 5.409, 15.916], [10.28, 2.947, 6.48], [10.006, 7.211, 12.915], [7.071, 8.281, 12.147], [0.874, 8.763, 10.655], [7.664, 2.764, 10.712], [2.551, 0.82, 14.45], [0.056, 8.493, 7.536], [9.87, 8.713, 6.083], [4.967, 1.953, 11.842], [0.694, 8.051, 12.114], [10.157, 5.579, 12.701], [5.404, 4.629, 13.384], [6.591, 8.867, 13.589], [8.354, 1.369, 11.206], [9.252, 5.818, 6.533], [8.962, 2.128, 7.018], [5.84, 7.512, 11.382], [6.66, 2.608, 16.764], [9.746, 4.379, 5.889], [3.961, 7.389, 9.246], [6.796, 8.162, 7.794], [7.65, 5.815, 6.938], [4.055, 0.388, 8.373], [0.745, 3.134, 7.795], [2.226, 9.701, 10.353], [4.646, 6.016, 22.687], [4.606, 8.796, 20.433], [4.674, -0.307, 19.05], [8.246, 5.007, 19.01], [4.645, 2.132, 24.16], [6.271, 7.496, 19.984], [2.895, 3.428, 23.79], [7.959, -0.139, 18.303], [1.146, 2.133, 24.163], [6.397, 8.679, 23.788], [9.896, -0.351, 22.402], [6.395, 2.178, 22.206], [9.318, -0.221, 12.884], [4.648, 7.384, 24.158], [4.645, 9.825, 24.212], [1.049, 8.808, 20.014], [2.894, 2.178, 22.206], [9.887, 2.247, 20.101], [2.896, 8.679, 23.788], [8.089, 3.593, 20.413], [6.393, 3.428, 23.79], [1.291, -0.127, 18.539], [4.38, 7.084, 17.194], [5.104, 2.401, 17.023], [2.896, -0.35, 22.399], [3.782, 3.041, 12.112], [8.144, 6.015, 22.688], [9.899, 7.429, 22.202], [6.212, 8.966, 18.422], [8.199, 1.028, 20.524], [9.896, 8.676, 23.789], [1.199, 1.01, 20.325], [2.897, 4.901, 22.401], [9.916, 3.706, 18.61], [4.615, 1.032, 20.623], [1.145, 6.014, 22.686], [9.986, 0.88, 14.989], [6.713, 6.217, 18.501], [4.764, 3.495, 19.925], [8.146, 7.384, 24.159], [8.145, 9.825, 24.217], [6.41, 2.405, 20.161], [3.215, 1.057, 18.465], [3.836, 8.136, 14.743], [9.896, 2.176, 22.208], [3.396, 1.576, 16.204], [9.956, 7.626, 20.154], [2.967, 2.469, 20.022], [8.554, 8.811, 19.466], [4.647, 0.765, 22.688], [2.897, 7.428, 22.204], [1.145, 4.574, 24.214], [4.645, 4.574, 24.215], [1.107, 4.892, 19.042], [1.146, 0.765, 22.69], [8.147, 2.134, 24.163], [7.06, 3.616, 17.985], [1.154, 3.52, 20.512], [8.142, 4.574, 24.216], [6.394, 4.901, 22.401], [1.136, 6.265, 20.625], [6.399, 7.429, 22.203], [1.145, 7.383, 24.157], [6.398, -0.347, 22.4], [1.146, 9.824, 24.216], [2.872, 7.618, 20.019], [9.895, 3.428, 23.792], [4.769, 0.062, 15.675], [4.636, 6.328, 20.405], [8.135, 6.366, 20.596], [8.148, 0.766, 22.691], [9.893, 4.901, 22.402], [9.413, 7.728, 16.406], [4.056, 9.946, 13.681], [1.074, 3.177, 14.672], [6.334, 0.952, 18.775], [2.974, 9.086, 18.432], [7.642, 0.595, 14.346], [2.342, 7.576, 16.322], [1.441, 1.235, 16.908], [4.589, 4.928, 17.826], [8.083, 9.368, 16.434], [2.427, 6.352, 18.529], [7.739, 1.396, 16.697], [0.424, 8.903, 17.235], [5.882, 7.992, 15.957], [2.558, 3.656, 18.402], [9.902, 6.253, 18.612], [0.585, 1.496, 13.315], [4.276, 0.759, 10.947], [-0.246, 2.381, 16.385], [9.825, 0.858, 18.469]]}, "run_times": ["melt and quench of 2 cells with the learned potential PET-MAD, 64 runs (164 atoms): 2,328 to 7,603 s each on 4 vCPUs (AMD EPYC, Intel Xeon).", "r²SCAN relaxation, 128 runs (164 atoms): 131 to 1,027 s each on 16 vCPUs (AMD EPYC, Intel Xeon).", "HSE06 single point, 4 runs (164 atoms): 417 to 1,067 s each on 16 vCPUs (AMD EPYC, Intel Xeon)."]}